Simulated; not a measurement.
{"material": "amorphous Zr₀.₉Hf₀.₁O₂ on 4H-SiC", "family": "amorphous insulators on GaN and silicon carbide", "design": {"channel": "4H-SiC", "host": "Zr", "guest": "Hf", "share": 0.1, "nitrogen": 0}, "what": "one periodic stack of amorphous Zr₀.₉Hf₀.₁O₂ and 4H-SiC(0001), with two interfaces", "formula": "Hf3Zr28C120H24O74Si120", "method": "Quenched from the melt with the learned potential PET-MAD, and partly relaxed in r²SCAN with the channel's inner planes held. The barriers use this stack's line-up, HSE06 edges for the channel, and dielectric-dependent PBE0 edges for the vibrating glass. The channel is two mirrored halves, whose backs are capped with hydrogen and face each other across a gap.", "check_against_measurements": {"summary": "Barriers for holes were compared with 18 photoemission values from three groups, mostly of simple oxides on GaN. A change of insulator within one group's values was 0.63 eV off, against 1.03 eV for predicting no change, but among the metal oxides alone it was hardly better than predicting no change. Barriers for electrons failed the same check (1.6 eV off, no better than no change), and oxynitrides, the interface's own dipole and the other properties are unchecked.", "properties": {"barrier for holes": {"bar": "missed, with an error in a change of 0.63 eV, where 0.5 was allowed and predicting no change gives 1.03", "least_change_taken_as_resolved": "0.65 eV"}}, "failed": {"barrier for electrons": "an error in a change of 1.63 eV, against a bar of 0.50 and 1.60 for predicting no change"}}, "known_limit": "Against 12 measured cases on GaN and SiC, ten of this method's conduction edges were within about 0.8 eV, as often high as low. MgO's was about 3 eV too low, and that of an oxide of Al and Ti 1.5 eV too high. So a change in the barrier for electrons between insulators was no better than predicting none.", "caveats": ["By our own rule, a cell is partly crystallised if its cations' strongest Bragg peak is over half a perfect crystal's. Glassy ones have 0.15 to 0.4 of it, and some lie between.", "The hybrid's gaps of these glasses can miss those of real films by about 2 eV either way. Silica's is 9.9 eV against a measured 8.9 (Afanas'ev and Stesmans, 2000), and MgO's barriers on GaN are 2.3 eV for holes and 0.1 for electrons, against a measured 1.2 and 2.8 (Supardan and colleagues, 2019)."], "quench_ps": 13.8, "partly_crystallised": false, "strongest_bragg_peak_of_the_cations": 0.298, "barriers_ev": {"electrons": 0.3, "holes": 2.138}, "r2scan_gap_at_one_k_point_ev": 2.371, "largest_force_left_ev_angstrom": 0.097, "structure_from_learned_potential": {"lattice_angstrom": [[9.228, 5.328, 0.0], [-9.228, 5.328, 0.0], [0.0, 0.0, 43.848]], "sites_fractional": [["Si", 0.9998, 0.5017, 0.6244], ["Si", 0.1705, 0.838, 0.6249], ["Si", 0.0025, 0.0054, 0.6256], ["Si", 0.166, 0.3358, 0.625], ["Si", 0.3331, 0.6658, 0.6255], ["Si", 0.3344, 0.1706, 0.6245], ["Si", 0.4961, 0.4997, 0.6239], ["Si", 0.6692, 0.8343, 0.6266], ["Si", 0.5024, 0.0061, 0.6267], ["Si", 0.6698, 0.3368, 0.6264], ["Si", 0.8331, 0.6664, 0.6252], ["Si", 0.8328, 0.1661, 0.6242], ["C", 0.1686, 0.6698, 0.6109], ["C", 0.3359, 0.0032, 0.6109], ["C", 0.1679, 0.1701, 0.6104], ["C", 0.331, 0.5014, 0.6099], ["C", 0.5014, 0.8362, 0.613], ["C", 0.5028, 0.3354, 0.6112], ["C", 0.6665, 0.6678, 0.6112], ["C", 0.8336, 0.9995, 0.6109], ["C", 0.6671, 0.1693, 0.6111], ["C", 0.8333, 0.5012, 0.6106], ["C", 0.0014, 0.836, 0.6121], ["C", 0.9993, 0.3342, 0.6107], ["Si", 0.1672, 0.6673, 0.5677], ["Si", 0.3339, 0.0004, 0.5677], ["Si", 0.1668, 0.1673, 0.5676], ["Si", 0.3325, 0.5002, 0.5673], ["Si", 0.5003, 0.834, 0.5685], ["Si", 0.5008, 0.3336, 0.5678], ["Si", 0.6667, 0.6671, 0.5679], ["Si", 0.8332, 0.9996, 0.5678], ["Si", 0.6664, 0.1672, 0.5679], ["Si", 0.8328, 0.4998, 0.5676], ["Si", 0.0003, 0.8338, 0.5681], ["Si", 0.9998, 0.3334, 0.5676], ["C", 0.1667, 0.5, 0.5533], ["C", 0.3333, 0.8333, 0.5533], ["C", 0.1667, 1.0, 0.5533], ["C", 0.3333, 0.3333, 0.5533], ["C", 0.5, 0.6667, 0.5533], ["C", 0.5, 0.1667, 0.5533], ["C", 0.6667, 0.5, 0.5533], ["C", 0.8333, 0.8333, 0.5533], ["C", 0.6667, 1.0, 0.5533], ["C", 0.8333, 0.3333, 0.5533], ["C", 0.0, 0.6667, 0.5533], ["C", 0.0, 0.1667, 0.5533], ["Si", 0.1667, 0.5, 0.5101], ["Si", 0.3333, 0.8333, 0.5101], ["Si", 0.1667, 1.0, 0.5101], ["Si", 0.3333, 0.3333, 0.5101], ["Si", 0.5, 0.6667, 0.5101], ["Si", 0.5, 0.1667, 0.5101], ["Si", 0.6667, 0.5, 0.5101], ["Si", 0.8333, 0.8333, 0.5101], ["Si", 0.6667, 1.0, 0.5101], ["Si", 0.8333, 0.3333, 0.5101], ["Si", 0.0, 0.6667, 0.5101], ["Si", 0.0, 0.1667, 0.5101], ["C", 0.1667, 0.6667, 0.4957], ["C", 0.3333, 0.0, 0.4957], ["C", 0.1667, 0.1667, 0.4957], ["C", 0.3333, 0.5, 0.4957], ["C", 0.5, 0.8333, 0.4957], ["C", 0.5, 0.3333, 0.4957], ["C", 0.6667, 0.6667, 0.4957], ["C", 0.8333, 0.0, 0.4957], ["C", 0.6667, 0.1667, 0.4957], ["C", 0.8333, 0.5, 0.4957], ["C", 0.0, 0.8333, 0.4957], ["C", 0.0, 0.3333, 0.4957], ["Si", 0.1667, 0.6667, 0.4527], ["Si", 0.3333, 0.0, 0.4527], ["Si", 0.1667, 0.1667, 0.4527], ["Si", 0.3333, 0.5, 0.4527], ["Si", 0.5, 0.8333, 0.4527], ["Si", 0.5, 0.3333, 0.4527], ["Si", 0.6667, 0.6667, 0.4527], ["Si", 0.8333, 0.0, 0.4527], ["Si", 0.6667, 0.1667, 0.4527], ["Si", 0.8333, 0.5, 0.4527], ["Si", 0.0, 0.8333, 0.4527], ["Si", 0.0, 0.3333, 0.4527], ["C", 1.0, 0.5, 0.4385], ["C", 0.1667, 0.8333, 0.4385], ["C", 0.0, 0.0, 0.4385], ["C", 0.1667, 0.3333, 0.4385], ["C", 0.3333, 0.6667, 0.4385], ["C", 0.3333, 0.1667, 0.4385], ["C", 0.5, 0.5, 0.4385], ["C", 0.6667, 0.8333, 0.4385], ["C", 0.5, 1.0, 0.4385], ["C", 0.6667, 0.3333, 0.4385], ["C", 0.8333, 0.6667, 0.4385], ["C", 0.8333, 0.1667, 0.4385], ["Si", 1.0, 0.5, 0.3953], ["Si", 0.1667, 0.8333, 0.3953], ["Si", 0.0, 0.0, 0.3953], ["Si", 0.1667, 0.3333, 0.3953], ["Si", 0.3333, 0.6667, 0.3953], ["Si", 0.3333, 0.1667, 0.3953], ["Si", 0.5, 0.5, 0.3953], ["Si", 0.6667, 0.8333, 0.3953], ["Si", 0.5, 1.0, 0.3953], ["Si", 0.6667, 0.3333, 0.3953], ["Si", 0.8333, 0.6667, 0.3953], ["Si", 0.8333, 0.1667, 0.3953], ["C", 0.1667, 0.6667, 0.3809], ["C", 0.3333, 0.0, 0.3809], ["C", 0.1667, 0.1667, 0.3809], ["C", 0.3333, 0.5, 0.3809], ["C", 0.5, 0.8333, 0.3809], ["C", 0.5, 0.3333, 0.3809], ["C", 0.6667, 0.6667, 0.3809], ["C", 0.8333, 0.0, 0.3809], ["C", 0.6667, 0.1667, 0.3809], ["C", 0.8333, 0.5, 0.3809], ["C", 0.0, 0.8333, 0.3809], ["C", 0.0, 0.3333, 0.3809], ["H", 0.1667, 0.6667, 0.3565], ["H", 0.3333, 0.0, 0.3565], ["H", 0.1667, 0.1667, 0.3565], ["H", 0.3333, 0.5, 0.3565], ["H", 0.5, 0.8333, 0.3565], ["H", 0.5, 0.3333, 0.3565], ["H", 0.6667, 0.6667, 0.3565], ["H", 0.8333, 0.0, 0.3565], ["H", 0.6667, 0.1667, 0.3565], ["H", 0.8333, 0.5, 0.3565], ["H", 0.0, 0.8333, 0.3565], ["H", 0.0, 0.3333, 0.3565], ["Si", 0.0021, 0.4985, 0.0007], ["Si", 0.1699, 0.8357, 0.0003], ["Si", 0.0028, 0.0009, 0.9993], ["Si", 0.1678, 0.3311, 0.9992], ["Si", 0.3325, 0.6668, 0.0002], ["Si", 0.3358, 0.1681, 0.0012], ["Si", 0.504, 0.5038, 0.9991], ["Si", 0.6676, 0.8363, 0.9986], ["Si", 0.5023, 0.0046, 0.9996], ["Si", 0.6692, 0.3373, 0.0001], ["Si", 0.84, 0.6679, 0.9997], ["Si", 0.8367, 0.1709, 0.9983], ["C", 0.1673, 0.6671, 0.0144], ["C", 0.3352, 0.0014, 0.0147], ["C", 0.1685, 0.1671, 0.0146], ["C", 0.3355, 0.5002, 0.0134], ["C", 0.5007, 0.8353, 0.0136], ["C", 0.5028, 0.3372, 0.0142], ["C", 0.6713, 0.6698, 0.0131], ["C", 0.8346, 0.002, 0.0127], ["C", 0.67, 0.1706, 0.0138], ["C", 0.8361, 0.5006, 0.0144], ["C", 0.0024, 0.8346, 0.0142], ["C", 0.0032, 0.3339, 0.0144], ["Si", 0.1667, 0.6667, 0.0575], ["Si", 0.3335, 0.0, 0.0575], ["Si", 0.1667, 0.1667, 0.0574], ["Si", 0.3337, 0.4997, 0.057], ["Si", 0.5002, 0.8338, 0.057], ["Si", 0.5005, 0.3343, 0.0574], ["Si", 0.6675, 0.6674, 0.0569], ["Si", 0.8334, 0.0004, 0.0566], ["Si", 0.6675, 0.1675, 0.057], ["Si", 0.8337, 0.4999, 0.0575], ["Si", 0.0003, 0.8336, 0.0573], ["Si", 0.0004, 0.3332, 0.0573], ["C", 0.1667, 0.5, 0.0717], ["C", 0.3333, 0.8333, 0.0717], ["C", 0.1667, 1.0, 0.0717], ["C", 0.3333, 0.3333, 0.0717], ["C", 0.5, 0.6667, 0.0717], ["C", 0.5, 0.1667, 0.0717], ["C", 0.6667, 0.5, 0.0717], ["C", 0.8333, 0.8333, 0.0717], ["C", 0.6667, 1.0, 0.0717], ["C", 0.8333, 0.3333, 0.0717], ["C", 0.0, 0.6667, 0.0717], ["C", 0.0, 0.1667, 0.0717], ["Si", 0.1667, 0.5, 0.1148], ["Si", 0.3333, 0.8333, 0.1148], ["Si", 0.1667, 1.0, 0.1148], ["Si", 0.3333, 0.3333, 0.1148], ["Si", 0.5, 0.6667, 0.1148], ["Si", 0.5, 0.1667, 0.1148], ["Si", 0.6667, 0.5, 0.1148], ["Si", 0.8333, 0.8333, 0.1148], ["Si", 0.6667, 1.0, 0.1148], ["Si", 0.8333, 0.3333, 0.1148], ["Si", 0.0, 0.6667, 0.1148], ["Si", 0.0, 0.1667, 0.1148], ["C", 0.1667, 0.6667, 0.1292], ["C", 0.3333, 0.0, 0.1292], ["C", 0.1667, 0.1667, 0.1292], ["C", 0.3333, 0.5, 0.1292], ["C", 0.5, 0.8333, 0.1292], ["C", 0.5, 0.3333, 0.1292], ["C", 0.6667, 0.6667, 0.1292], ["C", 0.8333, 0.0, 0.1292], ["C", 0.6667, 0.1667, 0.1292], ["C", 0.8333, 0.5, 0.1292], ["C", 0.0, 0.8333, 0.1292], ["C", 0.0, 0.3333, 0.1292], ["Si", 0.1667, 0.6667, 0.1723], ["Si", 0.3333, 0.0, 0.1723], ["Si", 0.1667, 0.1667, 0.1723], ["Si", 0.3333, 0.5, 0.1723], ["Si", 0.5, 0.8333, 0.1723], ["Si", 0.5, 0.3333, 0.1723], ["Si", 0.6667, 0.6667, 0.1723], ["Si", 0.8333, 0.0, 0.1723], ["Si", 0.6667, 0.1667, 0.1723], ["Si", 0.8333, 0.5, 0.1723], ["Si", 0.0, 0.8333, 0.1723], ["Si", 0.0, 0.3333, 0.1723], ["C", 1.0, 0.5, 0.1865], ["C", 0.1667, 0.8333, 0.1865], ["C", 0.0, 0.0, 0.1865], ["C", 0.1667, 0.3333, 0.1865], ["C", 0.3333, 0.6667, 0.1865], ["C", 0.3333, 0.1667, 0.1865], ["C", 0.5, 0.5, 0.1865], ["C", 0.6667, 0.8333, 0.1865], ["C", 0.5, 1.0, 0.1865], ["C", 0.6667, 0.3333, 0.1865], ["C", 0.8333, 0.6667, 0.1865], ["C", 0.8333, 0.1667, 0.1865], ["Si", 1.0, 0.5, 0.2297], ["Si", 0.1667, 0.8333, 0.2297], ["Si", 0.0, 0.0, 0.2297], ["Si", 0.1667, 0.3333, 0.2297], ["Si", 0.3333, 0.6667, 0.2297], ["Si", 0.3333, 0.1667, 0.2297], ["Si", 0.5, 0.5, 0.2297], ["Si", 0.6667, 0.8333, 0.2297], ["Si", 0.5, 1.0, 0.2297], ["Si", 0.6667, 0.3333, 0.2297], ["Si", 0.8333, 0.6667, 0.2297], ["Si", 0.8333, 0.1667, 0.2297], ["C", 0.1667, 0.6667, 0.2441], ["C", 0.3333, 0.0, 0.2441], ["C", 0.1667, 0.1667, 0.2441], ["C", 0.3333, 0.5, 0.2441], ["C", 0.5, 0.8333, 0.2441], ["C", 0.5, 0.3333, 0.2441], ["C", 0.6667, 0.6667, 0.2441], ["C", 0.8333, 0.0, 0.2441], ["C", 0.6667, 0.1667, 0.2441], ["C", 0.8333, 0.5, 0.2441], ["C", 0.0, 0.8333, 0.2441], ["C", 0.0, 0.3333, 0.2441], ["H", 0.1667, 0.6667, 0.2685], ["H", 0.3333, 0.0, 0.2685], ["H", 0.1667, 0.1667, 0.2685], ["H", 0.3333, 0.5, 0.2685], ["H", 0.5, 0.8333, 0.2685], ["H", 0.5, 0.3333, 0.2685], ["H", 0.6667, 0.6667, 0.2685], ["H", 0.8333, 0.0, 0.2685], ["H", 0.6667, 0.1667, 0.2685], ["H", 0.8333, 0.5, 0.2685], ["H", 0.0, 0.8333, 0.2685], ["H", 0.0, 0.3333, 0.2685], ["O", 0.8507, 0.7486, 0.724], ["O", 0.3293, 0.6589, 0.9626], ["O", 0.4725, 0.4921, 0.6603], ["Zr", 0.7672, 0.5478, 0.7009], ["O", 0.8004, 0.4354, 0.8402], ["O", 0.828, 0.6563, 0.6624], ["O", 0.6469, 0.1563, 0.8419], ["O", 0.1681, 0.8276, 0.963], ["O", 0.1686, 0.0509, 0.7185], ["O", 0.7708, 0.5332, 0.7804], ["O", 0.5355, 0.4724, 0.8446], ["Zr", 0.2647, 0.268, 0.7589], ["O", 0.6675, 0.0021, 0.7263], ["O", 0.9781, 0.5975, 0.7179], ["Zr", 0.5296, 0.9656, 0.8206], ["O", 0.0702, 0.2689, 0.7627], ["Hf", 0.9729, 0.4239, 0.7393], ["Zr", 0.8165, 0.9245, 0.8229], ["O", 0.3317, 0.1645, 0.6617], ["O", 0.2815, 0.8416, 0.7193], ["O", 0.5586, 0.3034, 0.8059], ["O", 0.3206, 0.8654, 0.8414], ["Zr", 0.1891, 0.9468, 0.8146], ["O", 0.6251, 0.3534, 0.902], ["Zr", 0.3788, 0.5268, 0.6957], ["Zr", 0.7002, 0.8157, 0.7082], ["O", 0.905, 0.0033, 0.7231], ["O", 0.3434, 0.1728, 0.9637], ["O", 0.483, 0.7301, 0.7213], ["Zr", 0.6896, 0.5237, 0.9299], ["O", 0.0041, 0.4961, 0.9626], ["O", 0.3577, 0.1228, 0.8444], ["Zr", 0.5547, 0.6684, 0.8603], ["O", 0.1789, 0.7872, 0.8957], ["O", 0.8549, 0.2717, 0.8944], ["Zr", 0.2196, 0.6488, 0.8695], ["O", 0.8999, 0.1365, 0.8312], ["O", 0.6536, 0.7026, 0.8109], ["Zr", 0.8509, 0.1015, 0.7597], ["O", 0.1802, 0.5225, 0.7177], ["Hf", 0.5101, 0.1753, 0.9345], ["O", 0.6173, 0.878, 0.8467], ["Zr", 0.1631, 0.1408, 0.9323], ["O", 0.1049, 0.5313, 0.9072], ["O", 0.0448, 0.7231, 0.8417], ["O", 0.4123, 0.6991, 0.8936], ["Zr", 0.6025, 0.2513, 0.7633], ["O", 0.5988, 0.584, 0.7097], ["O", 0.916, 0.2438, 0.7138], ["O", 0.3234, 0.6517, 0.6637], ["O", 0.4883, 0.0419, 0.9005], ["O", 0.8253, 0.1581, 0.6614], ["Zr", 0.9927, 0.323, 0.9295], ["O", 0.0777, 0.4871, 0.8365], ["O", 0.6845, 0.9736, 0.7897], ["Zr", 0.5742, 0.5012, 0.7959], ["O", 0.746, 0.3578, 0.7226], ["O", 0.4997, 0.115, 0.7218], ["O", 0.7837, 0.7906, 0.8631], ["O", 0.0089, 0.0243, 0.6627], ["Zr", 0.8744, 0.2878, 0.851], ["Zr", 0.5741, 0.3039, 0.8525], ["Zr", 0.0147, 0.9006, 0.7491], ["O", 0.1601, 0.3168, 0.9618], ["O", 0.0052, 0.5139, 0.6613], ["O", 0.0945, 0.9681, 0.9005], ["O", 0.0581, 0.791, 0.783], ["O", 0.2637, 0.3234, 0.7147], ["O", 0.21, 0.078, 0.7789], ["Zr", 0.9403, 0.5775, 0.8072], ["O", 0.3546, 0.6123, 0.8393], ["Hf", 0.0601, 0.1739, 0.6945], ["Zr", 0.9655, 0.8019, 0.8742], ["O", 0.3522, 0.4493, 0.7869], ["O", 0.5041, 0.0247, 0.963], ["Zr", 0.3224, 0.0284, 0.6931], ["O", 0.5179, 0.5203, 0.9607], ["O", 0.8517, 0.6541, 0.9622], ["O", 0.6752, 0.8322, 0.6644], ["O", 0.4765, 0.0396, 0.7795], ["Zr", 0.251, 0.5569, 0.7993], ["Zr", 0.4561, 0.8872, 0.7451], ["O", 0.8835, 0.6356, 0.9059], ["O", 0.0657, 0.5347, 0.7786], ["Zr", 0.1542, 0.6588, 0.69], ["Zr", 0.0545, 0.6694, 0.9338], ["O", 0.6613, 0.3488, 0.9619], ["O", 0.6823, 0.3401, 0.6647], ["O", 0.1612, 0.3353, 0.6625], ["O", 0.0162, 0.0046, 0.9625], ["O", 0.0335, 0.9557, 0.8362], ["O", 0.5079, 0.0272, 0.6649], ["O", 0.3489, 0.1785, 0.9089], ["O", 0.848, 0.19, 0.9614], ["Zr", 0.6982, 0.1811, 0.6927], ["Zr", 0.3068, 0.0024, 0.883], ["O", 0.5957, 0.6146, 0.9052], ["O", 0.4889, 0.3553, 0.7547], ["O", 0.9121, 0.9575, 0.7796], ["O", 0.3754, 0.7554, 0.7833], ["O", 0.0902, 0.238, 0.9064], ["Zr", 0.4893, 0.6833, 0.9357], ["O", 0.1884, 0.8463, 0.6632], ["O", 0.8085, 0.2702, 0.7705], ["O", 0.65, 0.8275, 0.961]]}, "structure_after_r2scan": {"lattice_angstrom": [[9.228, 5.328, 0.0], [-9.228, 5.328, 0.0], [0.0, 0.0, 43.848]], "sites_fractional": [["Si", 0.9983, 0.5, 0.6242], ["Si", 0.1688, 0.8358, 0.6249], ["Si", 0.0011, 0.0035, 0.6255], ["Si", 0.1645, 0.3335, 0.6249], ["Si", 0.3314, 0.6635, 0.6254], ["Si", 0.3328, 0.1683, 0.6246], ["Si", 0.4949, 0.4978, 0.6238], ["Si", 0.6678, 0.8324, 0.6264], ["Si", 0.5006, 0.0038, 0.6265], ["Si", 0.6685, 0.3346, 0.6262], ["Si", 0.831, 0.6641, 0.6252], ["Si", 0.8313, 0.1643, 0.6241], ["C", 0.1674, 0.6681, 0.6108], ["C", 0.3342, 0.0013, 0.6109], ["C", 0.1669, 0.1683, 0.6104], ["C", 0.3299, 0.4995, 0.6099], ["C", 0.4999, 0.8342, 0.613], ["C", 0.5013, 0.3334, 0.6112], ["C", 0.6651, 0.666, 0.6111], ["C", 0.8325, 0.9981, 0.6108], ["C", 0.6657, 0.1674, 0.611], ["C", 0.832, 0.4996, 0.6105], ["C", 0.9997, 0.834, 0.6122], ["C", 0.998, 0.3326, 0.6106], ["Si", 0.167, 0.667, 0.5677], ["Si", 0.3337, 0.0001, 0.5677], ["Si", 0.1666, 0.167, 0.5676], ["Si", 0.3322, 0.4998, 0.5673], ["Si", 0.5, 0.8336, 0.5685], ["Si", 0.5006, 0.3331, 0.5678], ["Si", 0.6665, 0.6667, 0.5679], ["Si", 0.833, 0.9992, 0.5678], ["Si", 0.6661, 0.1669, 0.5678], ["Si", 0.8325, 0.4994, 0.5676], ["Si", 0.9999, 0.8334, 0.5681], ["Si", 0.9996, 0.3331, 0.5676], ["C", 0.1667, 0.5, 0.5533], ["C", 0.3333, 0.8333, 0.5533], ["C", 0.1667, 1.0, 0.5533], ["C", 0.3333, 0.3333, 0.5533], ["C", 0.5, 0.6667, 0.5533], ["C", 0.5, 0.1667, 0.5533], ["C", 0.6667, 0.5, 0.5533], ["C", 0.8333, 0.8333, 0.5533], ["C", 0.6667, 1.0, 0.5533], ["C", 0.8333, 0.3333, 0.5533], ["C", 0.0, 0.6667, 0.5533], ["C", 0.0, 0.1667, 0.5533], ["Si", 0.1667, 0.5, 0.5101], ["Si", 0.3333, 0.8333, 0.5101], ["Si", 0.1667, 1.0, 0.5101], ["Si", 0.3333, 0.3333, 0.5101], ["Si", 0.5, 0.6667, 0.5101], ["Si", 0.5, 0.1667, 0.5101], ["Si", 0.6667, 0.5, 0.5101], ["Si", 0.8333, 0.8333, 0.5101], ["Si", 0.6667, 1.0, 0.5101], ["Si", 0.8333, 0.3333, 0.5101], ["Si", 0.0, 0.6667, 0.5101], ["Si", 0.0, 0.1667, 0.5101], ["C", 0.1667, 0.6667, 0.4957], ["C", 0.3333, 0.0, 0.4957], ["C", 0.1667, 0.1667, 0.4957], ["C", 0.3333, 0.5, 0.4957], ["C", 0.5, 0.8333, 0.4957], ["C", 0.5, 0.3333, 0.4957], ["C", 0.6667, 0.6667, 0.4957], ["C", 0.8333, 0.0, 0.4957], ["C", 0.6667, 0.1667, 0.4957], ["C", 0.8333, 0.5, 0.4957], ["C", 0.0, 0.8333, 0.4957], ["C", 0.0, 0.3333, 0.4957], ["Si", 0.1667, 0.6667, 0.4527], ["Si", 0.3333, 0.0, 0.4527], ["Si", 0.1667, 0.1667, 0.4527], ["Si", 0.3333, 0.5, 0.4527], ["Si", 0.5, 0.8333, 0.4527], ["Si", 0.5, 0.3333, 0.4527], ["Si", 0.6667, 0.6667, 0.4527], ["Si", 0.8333, 0.0, 0.4527], ["Si", 0.6667, 0.1667, 0.4527], ["Si", 0.8333, 0.5, 0.4527], ["Si", 0.0, 0.8333, 0.4527], ["Si", 0.0, 0.3333, 0.4527], ["C", 1.0, 0.5, 0.4385], ["C", 0.1667, 0.8333, 0.4385], ["C", 0.0, 0.0, 0.4385], ["C", 0.1667, 0.3333, 0.4385], ["C", 0.3333, 0.6667, 0.4385], ["C", 0.3333, 0.1667, 0.4385], ["C", 0.5, 0.5, 0.4385], ["C", 0.6667, 0.8333, 0.4385], ["C", 0.5, 1.0, 0.4385], ["C", 0.6667, 0.3333, 0.4385], ["C", 0.8333, 0.6667, 0.4385], ["C", 0.8333, 0.1667, 0.4385], ["Si", 1.0, 0.5, 0.3953], ["Si", 0.1667, 0.8333, 0.3953], ["Si", 0.0, 0.0, 0.3953], ["Si", 0.1667, 0.3333, 0.3953], ["Si", 0.3333, 0.6667, 0.3953], ["Si", 0.3333, 0.1667, 0.3953], ["Si", 0.5, 0.5, 0.3953], ["Si", 0.6667, 0.8333, 0.3953], ["Si", 0.5, 1.0, 0.3953], ["Si", 0.6667, 0.3333, 0.3953], ["Si", 0.8333, 0.6667, 0.3953], ["Si", 0.8333, 0.1667, 0.3953], ["C", 0.1667, 0.6667, 0.3809], ["C", 0.3333, 0.0, 0.3809], ["C", 0.1667, 0.1667, 0.3809], ["C", 0.3333, 0.5, 0.3809], ["C", 0.5, 0.8333, 0.3809], ["C", 0.5, 0.3333, 0.3809], ["C", 0.6667, 0.6667, 0.3809], ["C", 0.8333, 0.0, 0.3809], ["C", 0.6667, 0.1667, 0.3809], ["C", 0.8333, 0.5, 0.3809], ["C", 0.0, 0.8333, 0.3809], ["C", 0.0, 0.3333, 0.3809], ["H", 0.1667, 0.6667, 0.3565], ["H", 0.3333, 0.0, 0.3565], ["H", 0.1667, 0.1667, 0.3565], ["H", 0.3333, 0.5, 0.3565], ["H", 0.5, 0.8333, 0.3565], ["H", 0.5, 0.3333, 0.3565], ["H", 0.6667, 0.6667, 0.3565], ["H", 0.8333, 0.0, 0.3565], ["H", 0.6667, 0.1667, 0.3565], ["H", 0.8333, 0.5, 0.3565], ["H", 0.0, 0.8333, 0.3565], ["H", 0.0, 0.3333, 0.3565], ["Si", 0.9999, 0.4961, 0.0009], ["Si", 0.1678, 0.8331, 0.0003], ["Si", 0.0004, 0.9983, 0.9995], ["Si", 0.1659, 0.329, 0.9992], ["Si", 0.3311, 0.6649, 0.0003], ["Si", 0.3334, 0.1656, 0.0012], ["Si", 0.502, 0.5017, 0.9994], ["Si", 0.6657, 0.834, 0.9988], ["Si", 0.5005, 0.0024, 0.9997], ["Si", 0.6666, 0.3344, 0.0002], ["Si", 0.8376, 0.6654, 0.9997], ["Si", 0.8345, 0.1684, 0.9986], ["C", 0.1657, 0.6651, 0.0144], ["C", 0.3332, 0.9992, 0.0147], ["C", 0.1667, 0.1651, 0.0145], ["C", 0.3336, 0.4983, 0.0134], ["C", 0.4992, 0.8335, 0.0136], ["C", 0.5005, 0.3348, 0.0141], ["C", 0.6697, 0.6679, 0.0131], ["C", 0.8328, 0.9998, 0.0129], ["C", 0.6682, 0.1684, 0.0138], ["C", 0.8339, 0.4982, 0.0144], ["C", 0.0006, 0.8324, 0.0142], ["C", 0.0016, 0.3319, 0.0143], ["Si", 0.1665, 0.6663, 0.0575], ["Si", 0.333, 0.9995, 0.0575], ["Si", 0.1665, 0.1663, 0.0574], ["Si", 0.3332, 0.4992, 0.057], ["Si", 0.4999, 0.8336, 0.057], ["Si", 0.5, 0.3338, 0.0574], ["Si", 0.6674, 0.6671, 0.0569], ["Si", 0.8329, 0.9999, 0.0566], ["Si", 0.6672, 0.1671, 0.0571], ["Si", 0.8332, 0.4993, 0.0575], ["Si", 0.9999, 0.8331, 0.0572], ["Si", 0.0003, 0.3328, 0.0573], ["C", 0.1667, 0.5, 0.0717], ["C", 0.3333, 0.8333, 0.0717], ["C", 0.1667, 1.0, 0.0717], ["C", 0.3333, 0.3333, 0.0717], ["C", 0.5, 0.6667, 0.0717], ["C", 0.5, 0.1667, 0.0717], ["C", 0.6667, 0.5, 0.0717], ["C", 0.8333, 0.8333, 0.0717], ["C", 0.6667, 1.0, 0.0717], ["C", 0.8333, 0.3333, 0.0717], ["C", 0.0, 0.6667, 0.0717], ["C", 0.0, 0.1667, 0.0717], ["Si", 0.1667, 0.5, 0.1148], ["Si", 0.3333, 0.8333, 0.1148], ["Si", 0.1667, 1.0, 0.1148], ["Si", 0.3333, 0.3333, 0.1148], ["Si", 0.5, 0.6667, 0.1148], ["Si", 0.5, 0.1667, 0.1148], ["Si", 0.6667, 0.5, 0.1148], ["Si", 0.8333, 0.8333, 0.1148], ["Si", 0.6667, 1.0, 0.1148], ["Si", 0.8333, 0.3333, 0.1148], ["Si", 0.0, 0.6667, 0.1148], ["Si", 0.0, 0.1667, 0.1148], ["C", 0.1667, 0.6667, 0.1292], ["C", 0.3333, 0.0, 0.1292], ["C", 0.1667, 0.1667, 0.1292], ["C", 0.3333, 0.5, 0.1292], ["C", 0.5, 0.8333, 0.1292], ["C", 0.5, 0.3333, 0.1292], ["C", 0.6667, 0.6667, 0.1292], ["C", 0.8333, 0.0, 0.1292], ["C", 0.6667, 0.1667, 0.1292], ["C", 0.8333, 0.5, 0.1292], ["C", 0.0, 0.8333, 0.1292], ["C", 0.0, 0.3333, 0.1292], ["Si", 0.1667, 0.6667, 0.1723], ["Si", 0.3333, 0.0, 0.1723], ["Si", 0.1667, 0.1667, 0.1723], ["Si", 0.3333, 0.5, 0.1723], ["Si", 0.5, 0.8333, 0.1723], ["Si", 0.5, 0.3333, 0.1723], ["Si", 0.6667, 0.6667, 0.1723], ["Si", 0.8333, 0.0, 0.1723], ["Si", 0.6667, 0.1667, 0.1723], ["Si", 0.8333, 0.5, 0.1723], ["Si", 0.0, 0.8333, 0.1723], ["Si", 0.0, 0.3333, 0.1723], ["C", 1.0, 0.5, 0.1865], ["C", 0.1667, 0.8333, 0.1865], ["C", 0.0, 0.0, 0.1865], ["C", 0.1667, 0.3333, 0.1865], ["C", 0.3333, 0.6667, 0.1865], ["C", 0.3333, 0.1667, 0.1865], ["C", 0.5, 0.5, 0.1865], ["C", 0.6667, 0.8333, 0.1865], ["C", 0.5, 1.0, 0.1865], ["C", 0.6667, 0.3333, 0.1865], ["C", 0.8333, 0.6667, 0.1865], ["C", 0.8333, 0.1667, 0.1865], ["Si", 1.0, 0.5, 0.2297], ["Si", 0.1667, 0.8333, 0.2297], ["Si", 0.0, 0.0, 0.2297], ["Si", 0.1667, 0.3333, 0.2297], ["Si", 0.3333, 0.6667, 0.2297], ["Si", 0.3333, 0.1667, 0.2297], ["Si", 0.5, 0.5, 0.2297], ["Si", 0.6667, 0.8333, 0.2297], ["Si", 0.5, 1.0, 0.2297], ["Si", 0.6667, 0.3333, 0.2297], ["Si", 0.8333, 0.6667, 0.2297], ["Si", 0.8333, 0.1667, 0.2297], ["C", 0.1667, 0.6667, 0.2441], ["C", 0.3333, 0.0, 0.2441], ["C", 0.1667, 0.1667, 0.2441], ["C", 0.3333, 0.5, 0.2441], ["C", 0.5, 0.8333, 0.2441], ["C", 0.5, 0.3333, 0.2441], ["C", 0.6667, 0.6667, 0.2441], ["C", 0.8333, 0.0, 0.2441], ["C", 0.6667, 0.1667, 0.2441], ["C", 0.8333, 0.5, 0.2441], ["C", 0.0, 0.8333, 0.2441], ["C", 0.0, 0.3333, 0.2441], ["H", 0.1667, 0.6667, 0.2685], ["H", 0.3333, 0.0, 0.2685], ["H", 0.1667, 0.1667, 0.2685], ["H", 0.3333, 0.5, 0.2685], ["H", 0.5, 0.8333, 0.2685], ["H", 0.5, 0.3333, 0.2685], ["H", 0.6667, 0.6667, 0.2685], ["H", 0.8333, 0.0, 0.2685], ["H", 0.6667, 0.1667, 0.2685], ["H", 0.8333, 0.5, 0.2685], ["H", 0.0, 0.8333, 0.2685], ["H", 0.0, 0.3333, 0.2685], ["O", 0.8421, 0.7363, 0.7242], ["O", 0.3277, 0.6563, 0.9626], ["O", 0.4713, 0.4881, 0.6602], ["Zr", 0.7598, 0.5379, 0.7002], ["O", 0.79, 0.4184, 0.8404], ["O", 0.8228, 0.6521, 0.6625], ["O", 0.639, 0.1415, 0.8427], ["O", 0.1648, 0.823, 0.9628], ["O", 0.1673, 0.0475, 0.7194], ["O", 0.7594, 0.5032, 0.78], ["O", 0.5273, 0.4588, 0.8447], ["Zr", 0.2583, 0.249, 0.7578], ["O", 0.6618, 0.9906, 0.726], ["O", 0.9722, 0.5908, 0.7174], ["Zr", 0.5223, 0.9538, 0.8203], ["O", 0.0652, 0.2472, 0.7618], ["Hf", 0.9663, 0.417, 0.7386], ["Zr", 0.808, 0.9105, 0.8226], ["O", 0.3291, 0.1607, 0.6619], ["O", 0.2739, 0.8352, 0.7195], ["O", 0.5469, 0.2876, 0.8063], ["O", 0.3107, 0.8492, 0.8406], ["Zr", 0.1776, 0.9284, 0.8146], ["O", 0.6158, 0.345, 0.9022], ["Zr", 0.3729, 0.5181, 0.6951], ["Zr", 0.6945, 0.8062, 0.7077], ["O", 0.9006, 0.9926, 0.7223], ["O", 0.3388, 0.1674, 0.9635], ["O", 0.4745, 0.7209, 0.7203], ["Zr", 0.685, 0.5169, 0.9303], ["O", 0.0011, 0.4918, 0.9627], ["O", 0.3509, 0.1077, 0.8445], ["Zr", 0.5467, 0.6539, 0.8606], ["O", 0.1707, 0.7744, 0.8952], ["O", 0.846, 0.2608, 0.8955], ["Zr", 0.2132, 0.6348, 0.8698], ["O", 0.8913, 0.1204, 0.8328], ["O", 0.6506, 0.6873, 0.8097], ["Zr", 0.8454, 0.0889, 0.7591], ["O", 0.1717, 0.5132, 0.7173], ["Hf", 0.5034, 0.1682, 0.9347], ["O", 0.6053, 0.8596, 0.8456], ["Zr", 0.1569, 0.132, 0.9324], ["O", 0.0993, 0.5214, 0.9075], ["O", 0.0307, 0.7086, 0.8415], ["O", 0.4044, 0.6846, 0.8933], ["Zr", 0.6016, 0.2447, 0.7639], ["O", 0.5918, 0.5758, 0.7099], ["O", 0.9106, 0.2354, 0.7139], ["O", 0.3186, 0.6465, 0.6635], ["O", 0.4799, 0.0323, 0.9006], ["O", 0.8227, 0.1554, 0.6613], ["Zr", 0.9888, 0.3154, 0.9301], ["O", 0.0685, 0.4746, 0.8367], ["O", 0.6805, 0.9627, 0.79], ["Zr", 0.5632, 0.4848, 0.7959], ["O", 0.7414, 0.3496, 0.7222], ["O", 0.4966, 0.106, 0.7215], ["O", 0.7745, 0.7783, 0.8629], ["O", 0.008, 0.0215, 0.6626], ["Zr", 0.867, 0.2733, 0.8521], ["Zr", 0.564, 0.2883, 0.8529], ["Zr", 0.0077, 0.8873, 0.7488], ["O", 0.1572, 0.3129, 0.9616], ["O", 0.0019, 0.5105, 0.6611], ["O", 0.085, 0.9542, 0.9015], ["O", 0.0441, 0.7725, 0.783], ["O", 0.2608, 0.3168, 0.7143], ["O", 0.2022, 0.0595, 0.779], ["Zr", 0.9314, 0.5599, 0.8076], ["O", 0.3453, 0.5935, 0.8392], ["Hf", 0.056, 0.1694, 0.6944], ["Zr", 0.9557, 0.79, 0.8746], ["O", 0.3432, 0.4331, 0.7862], ["O", 0.5015, 0.0209, 0.963], ["Zr", 0.3191, 0.0238, 0.6931], ["O", 0.514, 0.5167, 0.9609], ["O", 0.8484, 0.6505, 0.9621], ["O", 0.6727, 0.8292, 0.6642], ["O", 0.4763, 0.0305, 0.7792], ["Zr", 0.2463, 0.5444, 0.799], ["Zr", 0.4494, 0.8769, 0.7446], ["O", 0.8776, 0.6238, 0.906], ["O", 0.0581, 0.5173, 0.7788], ["Zr", 0.15, 0.6533, 0.6898], ["Zr", 0.0507, 0.6638, 0.9343], ["O", 0.6565, 0.3429, 0.9619], ["O", 0.6796, 0.3353, 0.6645], ["O", 0.1598, 0.3321, 0.6626], ["O", 0.0106, 0.9996, 0.9627], ["O", 0.0263, 0.9434, 0.8365], ["O", 0.5046, 0.024, 0.6646], ["O", 0.3404, 0.1675, 0.9083], ["O", 0.844, 0.1845, 0.9617], ["Zr", 0.6932, 0.1735, 0.6924], ["Zr", 0.2979, 0.9896, 0.8833], ["O", 0.5923, 0.6085, 0.9055], ["O", 0.4834, 0.3425, 0.7544], ["O", 0.9032, 0.9416, 0.7791], ["O", 0.37, 0.743, 0.7826], ["O", 0.0818, 0.2269, 0.9064], ["Zr", 0.4873, 0.6795, 0.9361], ["O", 0.186, 0.8419, 0.6631], ["O", 0.8047, 0.2573, 0.7698], ["O", 0.6475, 0.8236, 0.9611]]}, "definitions": "The barrier for holes is the channel's valence edge less the insulator's, and that for electrons is the insulator's conduction edge less the channel's. By our own rule, the glass's valence edge passes over one filled level for every 20 anions, which in oxides usually puts it 0.2 to 0.7 eV under the highest, and with nitrogen can put it further. Its conduction edge passes over up to as many empty levels that are spread over fewer than ten atoms.", "run_times": ["r²SCAN and HSE06 on the channel's crystal (8 atoms): 8 s on 16 vCPUs (Intel Xeon).", "melt, quench and vibrations of the glass with PET-MAD, 6 runs (99 atoms): 2,124 to 2,845 s each on 4 vCPUs (AMD EPYC).", "r²SCAN relaxation of the glass in the DFT code, 6 runs (99 atoms): 138 to 307 s each on 16 vCPUs (AMD EPYC).", "levels of the glass in the DFT code, once with HSE06 and twice with dielectric-dependent PBE0, 6 runs (99 atoms): 221 to 571 s each on 16 vCPUs (AMD EPYC, Intel Xeon).", "melt and quench of the insulator on the channel with PET-MAD, 10 runs (273 atoms): 1,238 to 2,720 s each on 16 vCPUs (AMD EPYC).", "r²SCAN relaxation of the stack in the DFT code, 10 runs (369 atoms): 180 to 491 s each on 16 vCPUs (AMD EPYC)."]}